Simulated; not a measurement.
{"formula": "KCaPmBr6", "space_group": "P-31c", "property": "effective masses", "method": {"name": "r²SCAN+rVV10 without spin–orbit coupling or phonons, as the bare bands' conductivity masses, averaged over each edge's carriers at 300 K", "program": "Our DFT code and BoltzTraP2 26.3.1"}, "notes": ["A carrier's mass is the harmonic mean over directions.", "The distance to the next band is the least at one k-point, among the states within 0.1 eV of the edge.", "Real 4f levels, which are left out, can lie within the gap, and then take the place of a band edge.", "The remaining notes are on the crystal's structure and ground state.", "Pm is calculated as trivalent, with its 4f electrons held in the core, so their moment and levels are left out. Its PAW file is pslibrary's, regenerated with an added f projector that was set by agreement with VASP.", "The gap in r²SCAN+rVV10 is usually too narrow, but the 4f levels that are left out, above all Pr's and Tb's, can really lie inside a wide gap, and make the real one narrower still."], "caution": "Some of these results are doubtful; see the notes after them.", "structure": {"cell": {"a": 7.436, "c": 13.595}, "sites": [["K", "2b", 0, 0, 0], ["Ca", "2c", "1/3", "2/3", 0.25], ["Pm", "2d", "2/3", "1/3", 0.25], ["Br", "12i", 0.001, 0.3671, 0.6293]], "relaxed_in": "r²SCAN+rVV10", "starting_structure": "a calculated one from the Alexandria database"}, "values": {"electron_mass_mₑ": 4.6, "electron_masses_by_direction_mₑ": {"in the ab plane": 3.5, "along c": 11}, "electron_density_of_states_mass_mₑ": 8.0, "effective_density_of_conduction_states_at_300_K_per_cm3": 5.7e+20, "conduction_bottom_at": "M", "distance_to_the_next_conduction_band_eV": 0.0, "hole_mass_mₑ": 3.0, "hole_masses_by_direction_mₑ": {"in the ab plane": 13, "along c": 1.2}, "hole_density_of_states_mass_mₑ": 6.7, "effective_density_of_valence_states_at_300_K_per_cm3": 4.4e+20, "valence_top_at": "Γ", "distance_to_the_next_valence_band_eV": 0.0}, "ground_state": {"method": "r²SCAN+rVV10", "program": "our DFT code", "energy_above_hull_meV_per_atom": 36, "magnetic_order_without_4f_moments": "none"}, "notes_on_the_results": {"on_the_method": {"known_error": "We have no test on bands as narrow as its electrons', whose masses depend strongly on the functional, and whose real carriers often hop as small polarons."}}, "run_times": {"this_property": ["Our DFT code, r²SCAN+rVV10 single point with band energies, 6 runs (18 atoms, 18 k-points): from 7 s (bands at 17 k-points) to 58 s (bands at 320 k-points) on 16 vCPUs (Intel Xeon), summing to 3.2 min.", "Our DFT code, r²SCAN+rVV10 single point with band energies (18 atoms, 18 k-points, bands at 1 k-point): 17 s on 4 vCPUs (Intel Xeon).", "BoltzTraP2, band interpolation and Boltzmann transport (18 atoms, 16 bands, 366 irreducible k-points): 11 s on 4 vCPUs (AMD EPYC).", "Together these used 54 vCPU-minutes."]}}